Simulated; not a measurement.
{"film": "amorphous Ga–Zn oxide (Ga:Zn = 1:2)", "defect": "one added H", "method": "Plane-wave PAW DFT in VASP 6.6.1, with the potentials In_d, Ga_d_GW, Zn, O and H, at 450 eV, in a periodic amorphous cell of about 72 metal atoms, made self-consistent at the one k-point (¼, ¼, ¼). Each run begins with a rough one in PBEsol, which in a charged cell gives a BRMIX warning, as it starts from neutral atoms. Every run is a single point at a structure that r²SCAN relaxed in our DFT code, in a cell that a learned potential had quenched. A defect's structure is a minimum from a search about one site. It needn't be the lowest there, nor its charge the stable one. The cell has one defect for about 100 O, and a uniform background cancels any charge. Its O are matched to the perfect film's by the least movement, which also names any vacant site, and a distance from the defect is from the nearest of that site and its H. r²SCAN and LAK are meta-GGAs, and HSE06 is a screened hybrid. A quadrupole coupling, as NMR sees it, is C_Q = eQV_zz/h, where V_zz is the largest principal value in size of the electric field gradient at the nucleus, with the atoms at rest and no spin. η is that tensor's asymmetry, from 0 to 1, and near 1 the sign of C_Q means little. Q is 2.85783 for ²H, −25.58 for ¹⁷O, 772 for ¹¹⁵In, 107 for ⁷¹Ga and 122 for ⁶⁷Zn, in mb (Pyykkö, Mol. Phys. 116, 1328, 2018), the last good to 8%. The cores are frozen, so their polarisation is left out. The atoms described are any H, any hydroxyl's O, the nearest metal to any H on metal and, where electrons are trapped, the nearby metal or pair of metals whose spheres gain most s electrons in r²SCAN. Beside an H, those must also match the metals that hold the electrons in our DFT code. If that leaves no O or no metal, the most changed one is added, which is that within 4 Å whose 1s level the defect moves most, up or down. In, Ga and Zn count as bonded to O within 2.65, 2.35 and 2.5 Å, and to H within 2.45, 2.2 and 2.25, and H to O within 1.3.", "film's_making": "The film is modelled by 7 cubic, periodic and stoichiometric cells of 156 atoms, with no surface and no hydrogen of their own. A learned potential cooled each from a melt, at 30 K/ps from 1,900 to 700 K, at no pressure. Most compositions were cooled more slowly, but those like this one then tend to crystallise. 1 more of this film's cells was dropped for beginning to crystallise. r²SCAN relaxed the cells to zero pressure, though a cube keeps a shear stress of about 1 GPa, and aged them: it put a vacancy (neutral, and +2) or a proton at each O, or a hydride beside each metal atom, relaxed, undid that and relaxed again, and kept any form that was over 0.04 eV lower with no O–O or metal–metal bond. A wider search can still find lower ones. A sputtered or ALD film isn't made so, and its structure may differ.", "known_errors": "Against PySCF's r²SCAN with all electrons in 11 small molecules, the gradients at In, Ga and Zn were on average 10 to 12% too small with the usual potentials, and 2 to 4% with semicore ones, which free the next s and p shells. With either they were about 4% too small at O, and 3% too large at H. In four cells of amorphous InGaZnO₄, semicore potentials raised In's by 10%, Ga's by 9% and Zn's by 4%. No value here is corrected for that. In five defects' cells with the usual potentials, a cutoff of 600 eV or four k-points moved an element's in r²SCAN by under 1% on average. No larger cell was tried, and no second code has repeated a film.", "lab_check": "Against seven measured couplings of Zn, Ga and O in crystalline oxides and hydroxides, r²SCAN's median miss was 20%, which misses our bar of 15%, LAK's 20% and HSE06's 18%. r²SCAN's were 20 to 26% too small at three Ga, 43% at the one Zn, and up to 17% too large at three O. With semicore potentials, which we tried afterwards, its median miss was 18%. We found none at In or H, or in a film.", "series": "Quadrupole couplings: added H atoms in amorphous Ga–Zn oxide (Ga:Zn = 1:2)", "cell": {"name": "cell 4, site 152", "atoms_with_no_defect": "Ga24 Zn48 O84", "side_Å": 12.56, "film's_density_g/cm³": 5.14}, "charge": "−1", "hydrogen_is": "a hydroxyl", "atoms_within_4_Å_of_the_defect_or_described_below,_by_their_numbers_in_this_cell,_xyz_in_Å": "H 156: 0.00 0.00 0.00; O 127: -0.94 -0.13 0.18; Zn 54: -0.93 -0.72 2.03; O 153: 0.51 -1.44 -1.79; Zn 68: -1.20 1.77 -1.00; Zn 42: -1.27 -1.71 -1.08; Zn 43: 1.22 0.28 -2.35; O 152: 2.11 1.50 -1.04; Ga 22: 0.81 2.78 -0.27; O 134: -0.32 1.38 -2.79; Zn 33: 3.27 0.44 0.14; O 116: 0.63 -1.93 2.61; O 126: 2.78 0.28 1.99; Zn 52: 2.45 -1.57 1.97; Ga 23: 1.96 -2.51 -1.61; O 82: -1.42 -3.33 0.21; O 81: 3.28 -1.42 -0.88; O 110: -0.83 2.76 2.33; O 86: -2.65 -1.62 2.18; O 137: -0.58 0.21 3.75; O 130: -3.05 -1.71 -1.80", "about_this_form": ["In r²SCAN this form's highest filled level lies over the conduction edge or within 0.3 eV of it, so in a larger cell the band may take its electrons.", "Its H is bonded as at charge +1, and metals nearby trap the two further electrons. Except in Ga-rich films with no In, such forms nearly always lie over their site's form at +1 in HSE06, even with the Fermi level at the conduction edge.", "The film doesn't go back once this defect is undone, so its changes include a lasting rearrangement."], "nuclei": [{"nucleus": "²H of atom 156", "is": "a hydroxyl's H", "neighbours_(and_how_many_O_each_metal_has)": "nearest O at 0.969 and 2.35 Å; its O has Zn at 1.94 Å (4 O), Zn at 2.05 Å (4 O), Zn at 2.25 Å (3 O)", "C_Q_MHz": {"r²SCAN": 0.291, "LAK": 0.291, "HSE06": 0.293}, "η": {"r²SCAN": 0.05, "LAK": 0.05, "HSE06": 0.06}}, {"nucleus": "¹⁷O of atom 127", "is": "a hydroxyl's O", "neighbours_(and_how_many_O_each_metal_has)": "Zn at 1.94 Å (4 O), Zn at 2.05 Å (4 O), Zn at 2.25 Å (3 O); H at 0.969 Å", "from_the_defect_Å": 0.97, "in_the_perfect_film": "Zn at 1.83 Å (3 O), Zn at 1.87 Å (4 O), Zn at 1.97 Å (4 O)", "moved_from_there_Å": 0.24, "in_the_perfect_film_in_r²SCAN": {"C_Q_MHz": 5.18, "η": 0.88}, "C_Q_MHz": {"r²SCAN": -5.83, "LAK": -6.21, "HSE06": -5.89}, "η": {"r²SCAN": 0.69, "LAK": 0.63, "HSE06": 0.7}}, {"nucleus": "⁷¹Ga of atom 22", "is": "a metal with a share of the trapped electrons", "neighbours": "O at 1.87, 1.91 and 1.98 Å; nearest metal Zn at 2.37 Å", "from_the_defect_Å": 2.91, "in_the_perfect_film": "O at 1.82, 1.88, 1.89 and 1.94 Å; nearest metal Ga at 2.74 Å", "moved_from_there_Å": 0.37, "s_electrons_gained_in_r²SCAN": 0.12, "in_the_perfect_film_in_r²SCAN": {"C_Q_MHz": 24.6, "η": 0.37}, "C_Q_MHz": {"r²SCAN": 15.8, "LAK": 16.4, "HSE06": 17.0}, "η": {"r²SCAN": 0.71, "LAK": 0.8, "HSE06": 0.78}}, {"nucleus": "⁶⁷Zn of atom 68", "is": "a metal with a share of the trapped electrons", "neighbours": "O at 1.92, 2.03 and 2.25 Å; nearest metal Ga at 2.37 Å", "from_the_defect_Å": 2.36, "in_the_perfect_film": "O at 1.83, 1.88 and 1.94 Å; nearest metal Zn at 2.87 Å", "moved_from_there_Å": 0.66, "s_electrons_gained_in_r²SCAN": 0.05, "in_the_perfect_film_in_r²SCAN": {"C_Q_MHz": 53.3, "η": 0.44}, "C_Q_MHz": {"r²SCAN": -26.1, "LAK": -26.7, "HSE06": -28.1}, "η": {"r²SCAN": 0.74, "LAK": 0.74, "HSE06": 0.7}}], "other_atoms_within_4_Å": {"columns": "the atom (and its neighbours), its distance from the defect in Å, C_Q in MHz in the perfect film in r²SCAN, the same here in r²SCAN, LAK and HSE06, and η here in r²SCAN", "rows": ["Zn 54 (4 O) 2.34 -23.2 19.2 19.4 19.5 0.57", "O 153 (GaZn2) 2.35 4.92 5.29 4.86 5.47 0.32", "Zn 42 (4 O) 2.39 -16.0 -24.6 -24.9 -25.8 0.22", "Zn 43 (4 O) 2.66 -14.4 -7.0 -7.0 -7.2 0.18", "O 152 (GaZn3) 2.79 -3.44 -1.28 -1.24 -1.25 0.57", "O 134 (Zn4) 3.13 -1.71 2.13 1.97 2.18 0.83", "Zn 33 (4 O) 3.30 -25.6 24.1 24.4 24.6 0.60", "O 116 (GaZn3) 3.31 2.26 -1.41 -1.34 -1.41 0.86", "O 126 (Zn3) 3.43 5.09 5.13 4.70 5.36 0.73", "Zn 52 (3 O) 3.52 52.3 52.9 53.7 53.4 0.38", "Ga 23 (4 O) 3.57 -11.4 8.4 8.3 8.8 0.72", "O 82 (Ga2Zn) 3.63 4.94 5.11 4.81 5.28 0.50", "O 81 (Ga2Zn) 3.68 4.91 4.92 4.62 5.08 0.69", "O 110 (GaZn2, was Ga2Zn) 3.71 5.36 4.67 4.47 4.86 0.64", "O 86 (Ga2Zn) 3.79 4.22 4.04 3.71 4.24 0.54", "O 137 (GaZn3) 3.80 5.29 5.48 5.15 5.67 0.64", "O 130 (Zn3) 3.93 2.57 1.97 1.87 2.01 0.61"]}, "run_times": ["r²SCAN ground state, with core levels and field gradients, in VASP, 2 runs (156 to 157 atoms): 425 to 521 s each on 16 vCPUs (Intel Xeon).", "LAK ground state, with core levels and field gradients, in VASP (157 atoms): 588 s on 16 vCPUs (Intel Xeon).", "HSE06 ground state, with core levels and field gradients, in VASP (157 atoms): 1,692 s on 16 vCPUs (Intel Xeon)."]}